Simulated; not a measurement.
{"formula": "MnIr", "space_group": "P4/mmm", "property": "dilute substitutional solute", "of": {"solute": "V"}, "method": {"name": "r²SCAN supercell, relaxed in a fixed cell and corrected for its strain", "program": "dft", "known_error": "In pure non-magnetic metals, plain r²SCAN missed 22 measured heats of solution by 0.13 eV on average and up to 0.5, 32 changes of volume by 0.6 Å³ and up to 3.8, with transition metals' the worst, and 18 bindings with a vacancy by 0.07 eV and up to 0.2, and all three heats at saturation were 0.3 to 0.7 eV too high; no compound was checked; no magnet was checked in this functional."}, "notes": ["Those differ slightly, which adds to the error of any difference between the runs, and can by itself fail a check.", "One atom of V took the place of one of Mn or Ir in an antiferromagnetic supercell of 64 atoms that repeats every 10.6 Å, and the atoms were relaxed in the fixed cell. Each of two unlike sites was calculated.", "No site between the atoms was calculated. Each relaxation kept its starting symmetry, so a lower form with less would have been missed. Zero-point motion and the entropy of vibrations are left out.", "The values leave out spin–orbit coupling.", "The remaining notes are on the crystal's structure and ground state.", "r²SCAN can give a metal moments that are too large, or that the real one lacks, and can choose the wrong order.", "r²SCAN's large moments on Mn made several metals' volumes over 5% too large in our tests."], "structure": {"cell": {"a": 2.739, "c": 3.613}, "sites": [["Mn", "1a", 0, 0, 0], ["Ir", "1d", 0.5, 0.5, 0.5]], "relaxed_in": "r²SCAN", "starting_structure": "a measured one from the Crystallography Open Database"}, "values": {"replaces": "Mn", "heat_of_solution_from_its_element_eV": -1.1, "chemical_potential_of_the_replaced_atom_for_that_heat_from_its_element_eV": -0.91, "heat_of_solution_at_saturation_eV": 0.07, "change_of_volume_Å3_per_solute_atom": 0.8, "solute_moment_μB": 1.0}, "ground_state": {"method": "r²SCAN", "program": "dft", "energy_above_hull_meV_per_atom": 0, "magnetic_order": "antiferromagnetic"}, "notes_on_the_results": {"notes": ["Its heat of solution on Mn is −1.10 eV, counted from bcc V (space group Im-3m), so dissolving it gives off heat. That is for the growth of the host that favours the solute most, with a chemical potential, counted from the element at 0 K, of −0.91 eV for Mn, in equilibrium with solid MnIr₇ from Alexandria. It would be −0.08 eV on Ir, in the growth that favours each. At saturation the heat on Mn is 0.07 eV, with chemical potentials, counted from the elements at 0 K, of −0.71 eV for V and −0.44 eV for Mn, in equilibrium with solid VIr from the Materials Project. The higher that is, the less dissolves.", "Relaxing moves the nearest atoms: 8 Ir by 0.01 Å inwards on average; 4 Mn by 0.01 Å outwards on average. By the cell's stress and the host's bulk modulus, each atom of V would swell the crystal by 0.8 Å³, or 6% of a mean atom's volume. The V has a moment of 0.98 μB. A real solute's may fluctuate or be screened, which this calculation can't show, and its size and heat depend on it."]}, "run_times": {"this_property": ["Choice of a supercell: 3 s on 16 vCPUs (Intel Xeon).", "r²SCAN single point, 3 runs (4 atoms, 3,072 k-points, spin-polarised): 15 to 18 s each on 4 vCPUs (AMD EPYC), summing to 50 s.", "r²SCAN single point, 5 runs (64 atoms, spin-polarised): from 43 s (16 k-points) to 4.1 min (192 k-points) on 16 vCPUs (AMD EPYC), summing to 10 min.", "r²SCAN relaxation in a fixed cell, 5 runs (64 atoms, 16 k-points, spin-polarised): from 39 s (3 steps) to 82 s (4 steps) on 16 vCPUs, summing to 5.4 min.", "r²SCAN single point, with its SCF unconverged (64 atoms, 16 k-points, spin-polarised): 9.4 min on 16 vCPUs (AMD EPYC).", "r²SCAN single point (64 atoms, 16 k-points, spin-polarised): 21 min on 32 vCPUs (AMD EPYC).", "Together these used 18 vCPU-hours.", "Its runs, timed or not, include those on the perfect crystal, but not any shared ones behind its elements' energies and its competing phases."]}}